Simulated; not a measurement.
{"formula": "NiMnCr2O6", "space_group": "R3", "property": "band gap", "method": {"name": "HSE06, without phonons or spin–orbit coupling", "program": "dft", "known_error": "In our tests on 44 magnetic insulators of 3d metals, HSE06 missed the measured gap, mostly an edge of absorption, by 0.7 eV on average, and was usually too wide."}, "notes": ["The least direct gap is taken within one spin.", "HSE06's band edges were sought on its k-mesh, at points where the ground state's bands lie at or near their edges, and where its own levels pointed to a narrower gap. So a place that symmetry doesn't fix is usually taken from those bands, and is only rough.", "Excitations within a partly filled d shell can absorb light far below this gap.", "Coordinates of k are in the reciprocal axes of the conventional cell.", "The remaining notes are on the crystal's structure and ground state.", "r²SCAN+U can choose the wrong magnetic order, or give one to a crystal that really has none."], "structure": {"cell": {"a": 4.967, "c": 13.511}, "sites": [["Ni", "3a", 0, 0, 0], ["Mn", "3a", 0, 0, 0.4914], ["Cr", "3a", 0, 0, 0.2943], ["Cr", "3a", 0, 0, 0.7985], ["O", "9b", 0.0098, 0.2988, 0.3969], ["O", "9b", 0.0235, 0.6753, 0.5582]], "relaxed_in": "r²SCAN+U (U = 2.4 eV on Ni, 1.7 eV on Mn and 1 eV on Cr)", "starting_structure": "a calculated one from the Alexandria database"}, "values": {"band_gap_eV": 2.95, "gap_type": "indirect", "valence_top_at": "near k = (0.3, −0.09, 0.22)", "conduction_bottom_at": "zone-boundary point k = (0, 0.5, 1)", "least_direct_gap_eV": 2.99, "least_direct_gap_at": "zone-boundary point k = (0, 0.5, 1)", "sizes_of_the_largest_moments_within_atomic_spheres_μB": {"Mn": 2.71, "Cr": 2.47, "Ni": 1.66}}, "ground_state": {"method": "r²SCAN+U", "program": "dft", "energy_above_hull_meV_per_atom": 9, "band_gap_eV": 1.69, "magnetic_order": "ferrimagnetic"}, "notes_on_the_results": {"notes": ["Both edges belong to the majority spin."]}, "run_times": {"this_property": ["HSE06 single point with band energies (10 atoms, 81 k-points, bands at 6 k-points, spin-polarised): 38 s on 16 vCPUs (AMD EPYC)."]}}